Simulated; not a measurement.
{"series": "interstitial O in a stack of Al₂O₃ on Al₀.₂₅Ga₀.₇₅N(0001), by its depth at interface 1, the Ga face, (0001), of Al₀.₂₅Ga₀.₇₅N under Al₂O₃", "what_changes": "its depth, and with it the local bonds and strain, and the potential of any built-in field, which in a glass is an accident of this small cell", "about": "These values are gathered from the members' own records, and the series may have further members that aren't given here. A pair of members is compared in the methods that have both. The methods disagree on it if two put it in opposite orders, each by more than any stated margin, and it's otherwise too close to tell if one is within that margin. Signs are counted likewise. A percentage is null where the mean size is within the margin. Agreement between methods doesn't show that they're right.", "quantities": [{"quantity": "the formation energy of charge 0, in eV, with atoms exchanged with their elements", "methods_and_checks": ["Plane-wave PAW DFT, with waves that fade out about a cutoff of 510 eV and end at 561, the one k-point (¼, ¼, ¼) and 0.01 eV of Gaussian smearing. The meta-GGA r²SCAN and the screened hybrid HSE06 each relaxed all the atoms, at a fixed lattice. Each cell is a periodic stack of 200 to 350 atoms or so, and a charge's images are corrected for in a model of layered dielectrics. Each charge has the lowest form that a search found near that site with the charge kept at the defect. Where a level lies outside the stack's gap, one of its charges is only metastable, and may lie several eV over a form that gives its carrier to the bands. A layer's band edges are calculated apart, in the same functional on a k-mesh, and lined up by the potential at its inner atoms. They are the bulk material's, and lack a thin layer's confinement, though a monolayer's are those of the lone sheet. A crystal's have r²SCAN's shift from spin–orbit coupling, which nothing else has, and a glass's lie in the tails of its bands. Against 10 measured levels of dangling bonds at Si and SiC under SiO₂, HSE06 was 0.58 eV off on average (28% of the gap). That failed our check, as it did no better between like cases than predicting no change. On Si its +1/0 levels were on average 0.31 eV too low (28%), and its 0/−1 levels 0.13 eV too high (12%). On SiC those of a C adatom over a second-layer C, which may not be the measured centre, were 2.01 eV too high (62%). On the hollow site, which was tried afterwards, its +1/0 level was 0.43 eV too low (13%), and its 0/−1 level 0.92 eV too high (28%). Against 46 measured levels of main-group defects in bulk crystals, placed in the middle of such stacks' channels, HSE06 gave a value for 43, and was 0.13 eV off on average (7% of the gap). That missed our marks, but beat predicting no change between like cases. Against 24 measured levels of transition metals placed likewise, HSE06 was 0.18 eV off on average (13% of the gap). That passed our check. Against 9 measured levels in insulators, which are less surely assigned, HSE06 gave a value for 7, and was 0.54 eV off on average (8% of the insulator's calculated gap), mostly too low. That missed our marks, but beat predicting no change between like cases. Against 36 measured valence offsets at insulators, HSE06 was 0.73 eV off on average (36% of their size), mostly too low. That missed our marks, but beat predicting no change between like cases. HSE06's isotropic hyperfine couplings were a median of 22% from 9 measured ones. That missed our marks, but beat predicting no change between like cases. On Al₂O₃ on Al₀.₂₅Ga₀.₇₅N(0001): The disorder of so small a cell leaves a built-in field of about 0.6 V/nm in the film, in HSE06, which shifts its levels with depth. The Al₂O₃ has partly ordered, following the crystal, with its O in five planes, so it is no true glass, though its band edges are taken as the glass's."], "members": [{"member": "5.4 Å into the Al₀.₂₅Ga₀.₇₅N from interface 2, the N face, (000-1), of Al₀.₂₅Ga₀.₇₅N under Al₂O₃ (started beside N65)", "note": "In HSE06 these atoms have left their sites in the clean stack, by up to 2.7 Å: in charge +2 and +1, N62. The energies and levels of such a charge include that rearrangement. In HSE06's charge +2 and +1 the added atom has pushed one of the stack's own over 2 Å away. The place given is the added atom's, and the trap may lie several Å from it.", "HSE06": 0.99, "HISS": 0.82, "r²SCAN": 0.91}, {"member": "3.4 Å into the Al₀.₂₅Ga₀.₇₅N from interface 1, the Ga face, (0001), of Al₀.₂₅Ga₀.₇₅N under Al₂O₃ (started beside N92)", "note": "In HSE06 these atoms have left their sites in the clean stack, by up to 2.8 Å: in charge +2 and +1, N92. The energies and levels of such a charge include that rearrangement. In HSE06's charge +2 and +1 the added atom has pushed one of the stack's own over 2 Å away. The place given is the added atom's, and the trap may lie several Å from it.", "HSE06": 0.93, "HISS": 0.72, "r²SCAN": 0.85}, {"member": "0.6 Å into the Al₀.₂₅Ga₀.₇₅N from interface 1, the Ga face, (0001), of Al₀.₂₅Ga₀.₇₅N under Al₂O₃ (started beside O164)", "note": "In HSE06's charge +1 and 0 the added atom has displaced one of the stack's own, which leaves O156 as the interstitial. ", "HSE06": 0.74, "HISS": 0.5, "r²SCAN": 0.65}, {"member": "0.6 Å into the Al₀.₂₅Ga₀.₇₅N from interface 1, the Ga face, (0001), of Al₀.₂₅Ga₀.₇₅N under Al₂O₃ (started beside O161)", "HSE06": 0.74, "HISS": 0.5, "r²SCAN": 0.65}, {"member": "0.5 Å into the Al₀.₂₅Ga₀.₇₅N from interface 1, the Ga face, (0001), of Al₀.₂₅Ga₀.₇₅N under Al₂O₃ (started beside N122)", "note": "In HSE06 these atoms have left their sites in the clean stack, by up to 2.7 Å: in charge +2, +1, −1 and −2, N126. The energies and levels of such a charge include that rearrangement. In HSE06's charge +2, +1 and −2 the added atom has pushed one of the stack's own over 2 Å away. The place given is the added atom's, and the trap may lie several Å from it.", "HSE06": 0.69, "HISS": 0.46, "r²SCAN": 0.56}, {"member": "3.8 Å into the amorphous Al₂O₃ from interface 1, the Ga face, (0001), of Al₀.₂₅Ga₀.₇₅N under Al₂O₃ (started beside O234)", "note": "In charge −2 the atoms ended in different forms in HSE06 and r²SCAN, so part of their difference is one of structure.", "HSE06": 0.51, "HISS": 0.44, "r²SCAN": 0.41}, {"member": "3.8 Å into the amorphous Al₂O₃ from interface 1, the Ga face, (0001), of Al₀.₂₅Ga₀.₇₅N under Al₂O₃ (started beside O207)", "HSE06": 0.51, "HISS": 0.44, "r²SCAN": 0.41}], "agreement": {"margin": 0.05, "all methods": {"on_each_member's_sign": {"agree": 7, "disagree": 0}, "on_each_pair's_order": {"agree": 15, "disagree": 0, "too_close_to_tell": 6}}, "HISS against HSE06": {"on_each_member's_sign": {"agree": 7, "disagree": 0}, "on_each_pair's_order": {"agree": 15, "disagree": 0, "too_close_to_tell": 6}, "mean_difference": -0.176, "mean_absolute_difference_as_percent_of_the_mean_size": 24.1, "mean_absolute_difference_in_changes_between_members_as_percent_of_their_mean_size": 39.1}, "r²SCAN against HSE06": {"on_each_member's_sign": {"agree": 7, "disagree": 0}, "on_each_pair's_order": {"agree": 17, "disagree": 0, "too_close_to_tell": 4}, "mean_difference": -0.0957, "mean_absolute_difference_as_percent_of_the_mean_size": 13.1, "mean_absolute_difference_in_changes_between_members_as_percent_of_their_mean_size": 8.6}}}, {"quantity": "the level +1/0, in eV over the valence edge of Al₀.₂₅Ga₀.₇₅N", "methods_and_checks": ["Plane-wave PAW DFT, with waves that fade out about a cutoff of 510 eV and end at 561, the one k-point (¼, ¼, ¼) and 0.01 eV of Gaussian smearing. The meta-GGA r²SCAN and the screened hybrid HSE06 each relaxed all the atoms, at a fixed lattice. Each cell is a periodic stack of 200 to 350 atoms or so, and a charge's images are corrected for in a model of layered dielectrics. Each charge has the lowest form that a search found near that site with the charge kept at the defect. Where a level lies outside the stack's gap, one of its charges is only metastable, and may lie several eV over a form that gives its carrier to the bands. A layer's band edges are calculated apart, in the same functional on a k-mesh, and lined up by the potential at its inner atoms. They are the bulk material's, and lack a thin layer's confinement, though a monolayer's are those of the lone sheet. A crystal's have r²SCAN's shift from spin–orbit coupling, which nothing else has, and a glass's lie in the tails of its bands. Against 10 measured levels of dangling bonds at Si and SiC under SiO₂, HSE06 was 0.58 eV off on average (28% of the gap). That failed our check, as it did no better between like cases than predicting no change. On Si its +1/0 levels were on average 0.31 eV too low (28%), and its 0/−1 levels 0.13 eV too high (12%). On SiC those of a C adatom over a second-layer C, which may not be the measured centre, were 2.01 eV too high (62%). On the hollow site, which was tried afterwards, its +1/0 level was 0.43 eV too low (13%), and its 0/−1 level 0.92 eV too high (28%). Against 46 measured levels of main-group defects in bulk crystals, placed in the middle of such stacks' channels, HSE06 gave a value for 43, and was 0.13 eV off on average (7% of the gap). That missed our marks, but beat predicting no change between like cases. Against 24 measured levels of transition metals placed likewise, HSE06 was 0.18 eV off on average (13% of the gap). That passed our check. Against 9 measured levels in insulators, which are less surely assigned, HSE06 gave a value for 7, and was 0.54 eV off on average (8% of the insulator's calculated gap), mostly too low. That missed our marks, but beat predicting no change between like cases. Against 36 measured valence offsets at insulators, HSE06 was 0.73 eV off on average (36% of their size), mostly too low. That missed our marks, but beat predicting no change between like cases. HSE06's isotropic hyperfine couplings were a median of 22% from 9 measured ones. That missed our marks, but beat predicting no change between like cases. On Al₂O₃ on Al₀.₂₅Ga₀.₇₅N(0001): The disorder of so small a cell leaves a built-in field of about 0.6 V/nm in the film, in HSE06, which shifts its levels with depth. The Al₂O₃ has partly ordered, following the crystal, with its O in five planes, so it is no true glass, though its band edges are taken as the glass's."], "members": [{"member": "in charge +1, 6.1 Å into the Al₀.₂₅Ga₀.₇₅N from interface 2, the N face, (000-1), of Al₀.₂₅Ga₀.₇₅N under Al₂O₃; in charge 0, 5.4 Å into the Al₀.₂₅Ga₀.₇₅N from interface 2, the N face, (000-1), of Al₀.₂₅Ga₀.₇₅N under Al₂O₃ (started beside N65)", "note": "In HSE06 these two charges are never the lowest together. In HSE06 these atoms have left their sites in the clean stack, by up to 2.7 Å: in charge +2 and +1, N62. The energies and levels of such a charge include that rearrangement. In HSE06's charge +2 and +1 the added atom has pushed one of the stack's own over 2 Å away. The place given is the added atom's, and the trap may lie several Å from it.", "HSE06": 1.28, "HISS": 1.71, "TASK": 0.87, "r²SCAN": 0.76}, {"member": "in charge +1, 3.9 Å into the Al₀.₂₅Ga₀.₇₅N from interface 1, the Ga face, (0001), of Al₀.₂₅Ga₀.₇₅N under Al₂O₃; in charge 0, 3.4 Å into the Al₀.₂₅Ga₀.₇₅N from interface 1, the Ga face, (0001), of Al₀.₂₅Ga₀.₇₅N under Al₂O₃ (started beside N92)", "note": "In HSE06 these two charges are never the lowest together. In HSE06 these atoms have left their sites in the clean stack, by up to 2.8 Å: in charge +2 and +1, N92. The energies and levels of such a charge include that rearrangement. In HSE06's charge +2 and +1 the added atom has pushed one of the stack's own over 2 Å away. The place given is the added atom's, and the trap may lie several Å from it.", "HSE06": 1.0, "HISS": 1.4, "TASK": 0.61, "r²SCAN": 0.5}, {"member": "in charge +1, 2.0 Å into the Al₀.₂₅Ga₀.₇₅N from interface 1, the Ga face, (0001), of Al₀.₂₅Ga₀.₇₅N under Al₂O₃; in charge 0, 0.6 Å into the Al₀.₂₅Ga₀.₇₅N from interface 1, the Ga face, (0001), of Al₀.₂₅Ga₀.₇₅N under Al₂O₃ (started beside O164)", "note": "In HSE06's charge +1 and 0 the added atom has displaced one of the stack's own, which leaves O156 as the interstitial. ", "HSE06": 0.73, "HISS": 1.15, "TASK": 0.14, "r²SCAN": 0.2}, {"member": "in charge +1, 1.5 Å into the Al₀.₂₅Ga₀.₇₅N from interface 1, the Ga face, (0001), of Al₀.₂₅Ga₀.₇₅N under Al₂O₃; in charge 0, 0.5 Å into the Al₀.₂₅Ga₀.₇₅N from interface 1, the Ga face, (0001), of Al₀.₂₅Ga₀.₇₅N under Al₂O₃ (started beside N122)", "note": "In HSE06 these atoms have left their sites in the clean stack, by up to 2.7 Å: in charge +2, +1, −1 and −2, N126. The energies and levels of such a charge include that rearrangement. In HSE06's charge +2, +1 and −2 the added atom has pushed one of the stack's own over 2 Å away. The place given is the added atom's, and the trap may lie several Å from it.", "HSE06": 1.3, "HISS": 1.79, "TASK": 0.65, "r²SCAN": 0.71}, {"member": "in charge +1, 0.9 Å into the Al₀.₂₅Ga₀.₇₅N from interface 1, the Ga face, (0001), of Al₀.₂₅Ga₀.₇₅N under Al₂O₃; in charge 0, 0.6 Å into the Al₀.₂₅Ga₀.₇₅N from interface 1, the Ga face, (0001), of Al₀.₂₅Ga₀.₇₅N under Al₂O₃ (started beside O161)", "HSE06": 0.57, "HISS": 0.98, "TASK": -0.01, "r²SCAN": 0.03}], "agreement": {"margin": 0.05, "HISS against HSE06": {"on_each_member's_sign": {"agree": 5, "disagree": 0}, "on_each_pair's_order": {"agree": 9, "disagree": 0, "too_close_to_tell": 1}, "mean_difference": 0.43, "mean_absolute_difference_as_percent_of_the_mean_size": 44.1, "mean_absolute_difference_in_changes_between_members_as_percent_of_their_mean_size": 10.0}, "TASK against HSE06": {"on_each_member's_sign": {"agree": 4, "disagree": 0, "too_close_to_tell": 1}, "on_each_pair's_order": {"agree": 8, "disagree": 0, "too_close_to_tell": 2}, "mean_difference": -0.524, "mean_absolute_difference_as_percent_of_the_mean_size": 53.7, "mean_absolute_difference_in_changes_between_members_as_percent_of_their_mean_size": 34.8}, "r²SCAN against HSE06": {"on_each_member's_sign": {"agree": 4, "disagree": 0, "too_close_to_tell": 1}, "on_each_pair's_order": {"agree": 9, "disagree": 0, "too_close_to_tell": 1}, "mean_difference": -0.536, "mean_absolute_difference_as_percent_of_the_mean_size": 54.9, "mean_absolute_difference_in_changes_between_members_as_percent_of_their_mean_size": 10.0}}}, {"quantity": "the level +2/0, in eV over the valence edge of Al₀.₂₅Ga₀.₇₅N", "methods_and_checks": ["Plane-wave PAW DFT, with waves that fade out about a cutoff of 510 eV and end at 561, the one k-point (¼, ¼, ¼) and 0.01 eV of Gaussian smearing. The meta-GGA r²SCAN and the screened hybrid HSE06 each relaxed all the atoms, at a fixed lattice. Each cell is a periodic stack of 200 to 350 atoms or so, and a charge's images are corrected for in a model of layered dielectrics. Each charge has the lowest form that a search found near that site with the charge kept at the defect. Where a level lies outside the stack's gap, one of its charges is only metastable, and may lie several eV over a form that gives its carrier to the bands. A layer's band edges are calculated apart, in the same functional on a k-mesh, and lined up by the potential at its inner atoms. They are the bulk material's, and lack a thin layer's confinement, though a monolayer's are those of the lone sheet. A crystal's have r²SCAN's shift from spin–orbit coupling, which nothing else has, and a glass's lie in the tails of its bands. Against 10 measured levels of dangling bonds at Si and SiC under SiO₂, HSE06 was 0.58 eV off on average (28% of the gap). That failed our check, as it did no better between like cases than predicting no change. On Si its +1/0 levels were on average 0.31 eV too low (28%), and its 0/−1 levels 0.13 eV too high (12%). On SiC those of a C adatom over a second-layer C, which may not be the measured centre, were 2.01 eV too high (62%). On the hollow site, which was tried afterwards, its +1/0 level was 0.43 eV too low (13%), and its 0/−1 level 0.92 eV too high (28%). Against 46 measured levels of main-group defects in bulk crystals, placed in the middle of such stacks' channels, HSE06 gave a value for 43, and was 0.13 eV off on average (7% of the gap). That missed our marks, but beat predicting no change between like cases. Against 24 measured levels of transition metals placed likewise, HSE06 was 0.18 eV off on average (13% of the gap). That passed our check. Against 9 measured levels in insulators, which are less surely assigned, HSE06 gave a value for 7, and was 0.54 eV off on average (8% of the insulator's calculated gap), mostly too low. That missed our marks, but beat predicting no change between like cases. Against 36 measured valence offsets at insulators, HSE06 was 0.73 eV off on average (36% of their size), mostly too low. That missed our marks, but beat predicting no change between like cases. HSE06's isotropic hyperfine couplings were a median of 22% from 9 measured ones. That missed our marks, but beat predicting no change between like cases. On Al₂O₃ on Al₀.₂₅Ga₀.₇₅N(0001): The disorder of so small a cell leaves a built-in field of about 0.6 V/nm in the film, in HSE06, which shifts its levels with depth. The Al₂O₃ has partly ordered, following the crystal, with its O in five planes, so it is no true glass, though its band edges are taken as the glass's."], "members": [{"member": "in charge +2, 6.1 Å into the Al₀.₂₅Ga₀.₇₅N from interface 2, the N face, (000-1), of Al₀.₂₅Ga₀.₇₅N under Al₂O₃; in charge 0, 5.4 Å into the Al₀.₂₅Ga₀.₇₅N from interface 2, the N face, (000-1), of Al₀.₂₅Ga₀.₇₅N under Al₂O₃ (started beside N65)", "note": "In HSE06 these atoms have left their sites in the clean stack, by up to 2.7 Å: in charge +2 and +1, N62. The energies and levels of such a charge include that rearrangement. In HSE06's charge +2 and +1 the added atom has pushed one of the stack's own over 2 Å away. The place given is the added atom's, and the trap may lie several Å from it.", "HSE06": 1.38, "HISS": 1.79, "TASK": 0.97, "r²SCAN": 0.87}, {"member": "in charge +2, 3.9 Å into the Al₀.₂₅Ga₀.₇₅N from interface 1, the Ga face, (0001), of Al₀.₂₅Ga₀.₇₅N under Al₂O₃; in charge 0, 3.4 Å into the Al₀.₂₅Ga₀.₇₅N from interface 1, the Ga face, (0001), of Al₀.₂₅Ga₀.₇₅N under Al₂O₃ (started beside N92)", "note": "In HSE06 these atoms have left their sites in the clean stack, by up to 2.8 Å: in charge +2 and +1, N92. The energies and levels of such a charge include that rearrangement. In HSE06's charge +2 and +1 the added atom has pushed one of the stack's own over 2 Å away. The place given is the added atom's, and the trap may lie several Å from it.", "HSE06": 1.21, "HISS": 1.61, "TASK": 0.81, "r²SCAN": 0.71}], "agreement": {"margin": 0.05, "HISS against HSE06": {"on_each_member's_sign": {"agree": 2, "disagree": 0}, "on_each_pair's_order": {"agree": 1, "disagree": 0}, "mean_difference": 0.405, "mean_absolute_difference_as_percent_of_the_mean_size": 31.3, "mean_absolute_difference_in_changes_between_members_as_percent_of_their_mean_size": 5.9}, "TASK against HSE06": {"on_each_member's_sign": {"agree": 2, "disagree": 0}, "on_each_pair's_order": {"agree": 1, "disagree": 0}, "mean_difference": -0.405, "mean_absolute_difference_as_percent_of_the_mean_size": 31.3, "mean_absolute_difference_in_changes_between_members_as_percent_of_their_mean_size": 5.9}, "r²SCAN against HSE06": {"on_each_member's_sign": {"agree": 2, "disagree": 0}, "on_each_pair's_order": {"agree": 1, "disagree": 0}, "mean_difference": -0.505, "mean_absolute_difference_as_percent_of_the_mean_size": 39.0, "mean_absolute_difference_in_changes_between_members_as_percent_of_their_mean_size": 5.9}}}, {"quantity": "the formation energy of charge +1, in eV, with atoms exchanged with their elements and the Fermi level at the valence edge of Al₀.₂₅Ga₀.₇₅N", "methods_and_checks": ["Plane-wave PAW DFT, with waves that fade out about a cutoff of 510 eV and end at 561, the one k-point (¼, ¼, ¼) and 0.01 eV of Gaussian smearing. The meta-GGA r²SCAN and the screened hybrid HSE06 each relaxed all the atoms, at a fixed lattice. Each cell is a periodic stack of 200 to 350 atoms or so, and a charge's images are corrected for in a model of layered dielectrics. Each charge has the lowest form that a search found near that site with the charge kept at the defect. Where a level lies outside the stack's gap, one of its charges is only metastable, and may lie several eV over a form that gives its carrier to the bands. A layer's band edges are calculated apart, in the same functional on a k-mesh, and lined up by the potential at its inner atoms. They are the bulk material's, and lack a thin layer's confinement, though a monolayer's are those of the lone sheet. A crystal's have r²SCAN's shift from spin–orbit coupling, which nothing else has, and a glass's lie in the tails of its bands. Against 10 measured levels of dangling bonds at Si and SiC under SiO₂, HSE06 was 0.58 eV off on average (28% of the gap). That failed our check, as it did no better between like cases than predicting no change. On Si its +1/0 levels were on average 0.31 eV too low (28%), and its 0/−1 levels 0.13 eV too high (12%). On SiC those of a C adatom over a second-layer C, which may not be the measured centre, were 2.01 eV too high (62%). On the hollow site, which was tried afterwards, its +1/0 level was 0.43 eV too low (13%), and its 0/−1 level 0.92 eV too high (28%). Against 46 measured levels of main-group defects in bulk crystals, placed in the middle of such stacks' channels, HSE06 gave a value for 43, and was 0.13 eV off on average (7% of the gap). That missed our marks, but beat predicting no change between like cases. Against 24 measured levels of transition metals placed likewise, HSE06 was 0.18 eV off on average (13% of the gap). That passed our check. Against 9 measured levels in insulators, which are less surely assigned, HSE06 gave a value for 7, and was 0.54 eV off on average (8% of the insulator's calculated gap), mostly too low. That missed our marks, but beat predicting no change between like cases. Against 36 measured valence offsets at insulators, HSE06 was 0.73 eV off on average (36% of their size), mostly too low. That missed our marks, but beat predicting no change between like cases. HSE06's isotropic hyperfine couplings were a median of 22% from 9 measured ones. That missed our marks, but beat predicting no change between like cases. On Al₂O₃ on Al₀.₂₅Ga₀.₇₅N(0001): The disorder of so small a cell leaves a built-in field of about 0.6 V/nm in the film, in HSE06, which shifts its levels with depth. The Al₂O₃ has partly ordered, following the crystal, with its O in five planes, so it is no true glass, though its band edges are taken as the glass's."], "members": [{"member": "6.1 Å into the Al₀.₂₅Ga₀.₇₅N from interface 2, the N face, (000-1), of Al₀.₂₅Ga₀.₇₅N under Al₂O₃ (started beside N65)", "note": "In HSE06 these atoms have left their sites in the clean stack, by up to 2.7 Å: in charge +2 and +1, N62. The energies and levels of such a charge include that rearrangement. In HSE06's charge +2 and +1 the added atom has pushed one of the stack's own over 2 Å away. The place given is the added atom's, and the trap may lie several Å from it.", "HSE06": -0.28, "HISS": -0.89, "r²SCAN": 0.15}, {"member": "3.9 Å into the Al₀.₂₅Ga₀.₇₅N from interface 1, the Ga face, (0001), of Al₀.₂₅Ga₀.₇₅N under Al₂O₃ (started beside N92)", "note": "In HSE06 these atoms have left their sites in the clean stack, by up to 2.8 Å: in charge +2 and +1, N92. The energies and levels of such a charge include that rearrangement. In HSE06's charge +2 and +1 the added atom has pushed one of the stack's own over 2 Å away. The place given is the added atom's, and the trap may lie several Å from it.", "HSE06": -0.07, "HISS": -0.68, "r²SCAN": 0.35}, {"member": "2.0 Å into the Al₀.₂₅Ga₀.₇₅N from interface 1, the Ga face, (0001), of Al₀.₂₅Ga₀.₇₅N under Al₂O₃ (started beside O164)", "note": "In HSE06's charge +1 and 0 the added atom has displaced one of the stack's own, which leaves O156 as the interstitial. ", "HSE06": 0.02, "HISS": -0.64, "r²SCAN": 0.45}, {"member": "1.5 Å into the Al₀.₂₅Ga₀.₇₅N from interface 1, the Ga face, (0001), of Al₀.₂₅Ga₀.₇₅N under Al₂O₃ (started beside N122)", "note": "In HSE06 these atoms have left their sites in the clean stack, by up to 2.7 Å: in charge +2, +1, −1 and −2, N126. The energies and levels of such a charge include that rearrangement. In HSE06's charge +2, +1 and −2 the added atom has pushed one of the stack's own over 2 Å away. The place given is the added atom's, and the trap may lie several Å from it.", "HSE06": -0.61, "HISS": -1.33, "r²SCAN": -0.16}, {"member": "0.9 Å into the Al₀.₂₅Ga₀.₇₅N from interface 1, the Ga face, (0001), of Al₀.₂₅Ga₀.₇₅N under Al₂O₃ (started beside O161)"}]}, {"quantity": "the level +2/+1, in eV over the valence edge of Al₀.₂₅Ga₀.₇₅N", "methods_and_checks": ["Plane-wave PAW DFT, with waves that fade out about a cutoff of 510 eV and end at 561, the one k-point (¼, ¼, ¼) and 0.01 eV of Gaussian smearing. The meta-GGA r²SCAN and the screened hybrid HSE06 each relaxed all the atoms, at a fixed lattice. Each cell is a periodic stack of 200 to 350 atoms or so, and a charge's images are corrected for in a model of layered dielectrics. Each charge has the lowest form that a search found near that site with the charge kept at the defect. Where a level lies outside the stack's gap, one of its charges is only metastable, and may lie several eV over a form that gives its carrier to the bands. A layer's band edges are calculated apart, in the same functional on a k-mesh, and lined up by the potential at its inner atoms. They are the bulk material's, and lack a thin layer's confinement, though a monolayer's are those of the lone sheet. A crystal's have r²SCAN's shift from spin–orbit coupling, which nothing else has, and a glass's lie in the tails of its bands. Against 10 measured levels of dangling bonds at Si and SiC under SiO₂, HSE06 was 0.58 eV off on average (28% of the gap). That failed our check, as it did no better between like cases than predicting no change. On Si its +1/0 levels were on average 0.31 eV too low (28%), and its 0/−1 levels 0.13 eV too high (12%). On SiC those of a C adatom over a second-layer C, which may not be the measured centre, were 2.01 eV too high (62%). On the hollow site, which was tried afterwards, its +1/0 level was 0.43 eV too low (13%), and its 0/−1 level 0.92 eV too high (28%). Against 46 measured levels of main-group defects in bulk crystals, placed in the middle of such stacks' channels, HSE06 gave a value for 43, and was 0.13 eV off on average (7% of the gap). That missed our marks, but beat predicting no change between like cases. Against 24 measured levels of transition metals placed likewise, HSE06 was 0.18 eV off on average (13% of the gap). That passed our check. Against 9 measured levels in insulators, which are less surely assigned, HSE06 gave a value for 7, and was 0.54 eV off on average (8% of the insulator's calculated gap), mostly too low. That missed our marks, but beat predicting no change between like cases. Against 36 measured valence offsets at insulators, HSE06 was 0.73 eV off on average (36% of their size), mostly too low. That missed our marks, but beat predicting no change between like cases. HSE06's isotropic hyperfine couplings were a median of 22% from 9 measured ones. That missed our marks, but beat predicting no change between like cases. On Al₂O₃ on Al₀.₂₅Ga₀.₇₅N(0001): The disorder of so small a cell leaves a built-in field of about 0.6 V/nm in the film, in HSE06, which shifts its levels with depth. The Al₂O₃ has partly ordered, following the crystal, with its O in five planes, so it is no true glass, though its band edges are taken as the glass's."], "members": [{"member": "in charge +2, 6.1 Å into the Al₀.₂₅Ga₀.₇₅N from interface 2, the N face, (000-1), of Al₀.₂₅Ga₀.₇₅N under Al₂O₃; in charge +1, 6.1 Å into the Al₀.₂₅Ga₀.₇₅N from interface 2, the N face, (000-1), of Al₀.₂₅Ga₀.₇₅N under Al₂O₃ (started beside N65)", "note": "In HSE06 these two charges are never the lowest together. In HSE06 these atoms have left their sites in the clean stack, by up to 2.7 Å: in charge +2 and +1, N62. The energies and levels of such a charge include that rearrangement. In HSE06's charge +2 and +1 the added atom has pushed one of the stack's own over 2 Å away. The place given is the added atom's, and the trap may lie several Å from it.", "HSE06": 1.48, "HISS": 1.88, "TASK": 1.07, "r²SCAN": 0.97}, {"member": "in charge +2, 3.9 Å into the Al₀.₂₅Ga₀.₇₅N from interface 1, the Ga face, (0001), of Al₀.₂₅Ga₀.₇₅N under Al₂O₃; in charge +1, 3.9 Å into the Al₀.₂₅Ga₀.₇₅N from interface 1, the Ga face, (0001), of Al₀.₂₅Ga₀.₇₅N under Al₂O₃ (started beside N92)", "note": "In HSE06 these two charges are never the lowest together. In HSE06 these atoms have left their sites in the clean stack, by up to 2.8 Å: in charge +2 and +1, N92. The energies and levels of such a charge include that rearrangement. In HSE06's charge +2 and +1 the added atom has pushed one of the stack's own over 2 Å away. The place given is the added atom's, and the trap may lie several Å from it.", "HSE06": 1.42, "HISS": 1.81, "TASK": 1.01, "r²SCAN": 0.91}, {"member": "in charge +2, 1.5 Å into the Al₀.₂₅Ga₀.₇₅N from interface 1, the Ga face, (0001), of Al₀.₂₅Ga₀.₇₅N under Al₂O₃; in charge +1, 1.5 Å into the Al₀.₂₅Ga₀.₇₅N from interface 1, the Ga face, (0001), of Al₀.₂₅Ga₀.₇₅N under Al₂O₃ (started beside N122)", "note": "In HSE06 these atoms have left their sites in the clean stack, by up to 2.7 Å: in charge +2, +1, −1 and −2, N126. The energies and levels of such a charge include that rearrangement. In HSE06's charge +2, +1 and −2 the added atom has pushed one of the stack's own over 2 Å away. The place given is the added atom's, and the trap may lie several Å from it.", "HSE06": 0.89, "HISS": 1.19, "TASK": 0.59, "r²SCAN": 0.43}], "agreement": {"margin": 0.05, "HISS against HSE06": {"on_each_member's_sign": {"agree": 3, "disagree": 0}, "on_each_pair's_order": {"agree": 3, "disagree": 0}, "mean_difference": 0.363, "mean_absolute_difference_as_percent_of_the_mean_size": 28.8, "mean_absolute_difference_in_changes_between_members_as_percent_of_their_mean_size": 16.9}, "TASK against HSE06": {"on_each_member's_sign": {"agree": 3, "disagree": 0}, "on_each_pair's_order": {"agree": 3, "disagree": 0}, "mean_difference": -0.373, "mean_absolute_difference_as_percent_of_the_mean_size": 29.6, "mean_absolute_difference_in_changes_between_members_as_percent_of_their_mean_size": 18.6}, "r²SCAN against HSE06": {"on_each_member's_sign": {"agree": 3, "disagree": 0}, "on_each_pair's_order": {"agree": 3, "disagree": 0}, "mean_difference": -0.493, "mean_absolute_difference_as_percent_of_the_mean_size": 39.1, "mean_absolute_difference_in_changes_between_members_as_percent_of_their_mean_size": 8.5}}}, {"quantity": "the formation energy of charge +2, in eV, with atoms exchanged with their elements and the Fermi level at the valence edge of Al₀.₂₅Ga₀.₇₅N", "methods_and_checks": ["Plane-wave PAW DFT, with waves that fade out about a cutoff of 510 eV and end at 561, the one k-point (¼, ¼, ¼) and 0.01 eV of Gaussian smearing. The meta-GGA r²SCAN and the screened hybrid HSE06 each relaxed all the atoms, at a fixed lattice. Each cell is a periodic stack of 200 to 350 atoms or so, and a charge's images are corrected for in a model of layered dielectrics. Each charge has the lowest form that a search found near that site with the charge kept at the defect. Where a level lies outside the stack's gap, one of its charges is only metastable, and may lie several eV over a form that gives its carrier to the bands. A layer's band edges are calculated apart, in the same functional on a k-mesh, and lined up by the potential at its inner atoms. They are the bulk material's, and lack a thin layer's confinement, though a monolayer's are those of the lone sheet. A crystal's have r²SCAN's shift from spin–orbit coupling, which nothing else has, and a glass's lie in the tails of its bands. Against 10 measured levels of dangling bonds at Si and SiC under SiO₂, HSE06 was 0.58 eV off on average (28% of the gap). That failed our check, as it did no better between like cases than predicting no change. On Si its +1/0 levels were on average 0.31 eV too low (28%), and its 0/−1 levels 0.13 eV too high (12%). On SiC those of a C adatom over a second-layer C, which may not be the measured centre, were 2.01 eV too high (62%). On the hollow site, which was tried afterwards, its +1/0 level was 0.43 eV too low (13%), and its 0/−1 level 0.92 eV too high (28%). Against 46 measured levels of main-group defects in bulk crystals, placed in the middle of such stacks' channels, HSE06 gave a value for 43, and was 0.13 eV off on average (7% of the gap). That missed our marks, but beat predicting no change between like cases. Against 24 measured levels of transition metals placed likewise, HSE06 was 0.18 eV off on average (13% of the gap). That passed our check. Against 9 measured levels in insulators, which are less surely assigned, HSE06 gave a value for 7, and was 0.54 eV off on average (8% of the insulator's calculated gap), mostly too low. That missed our marks, but beat predicting no change between like cases. Against 36 measured valence offsets at insulators, HSE06 was 0.73 eV off on average (36% of their size), mostly too low. That missed our marks, but beat predicting no change between like cases. HSE06's isotropic hyperfine couplings were a median of 22% from 9 measured ones. That missed our marks, but beat predicting no change between like cases. On Al₂O₃ on Al₀.₂₅Ga₀.₇₅N(0001): The disorder of so small a cell leaves a built-in field of about 0.6 V/nm in the film, in HSE06, which shifts its levels with depth. The Al₂O₃ has partly ordered, following the crystal, with its O in five planes, so it is no true glass, though its band edges are taken as the glass's."], "members": [{"member": "6.1 Å into the Al₀.₂₅Ga₀.₇₅N from interface 2, the N face, (000-1), of Al₀.₂₅Ga₀.₇₅N under Al₂O₃ (started beside N65)", "note": "In HSE06 these atoms have left their sites in the clean stack, by up to 2.7 Å: in charge +2 and +1, N62. The energies and levels of such a charge include that rearrangement. In HSE06's charge +2 and +1 the added atom has pushed one of the stack's own over 2 Å away. The place given is the added atom's, and the trap may lie several Å from it.", "HSE06": -1.76, "HISS": -2.76, "r²SCAN": -0.82}, {"member": "3.9 Å into the Al₀.₂₅Ga₀.₇₅N from interface 1, the Ga face, (0001), of Al₀.₂₅Ga₀.₇₅N under Al₂O₃ (started beside N92)", "note": "In HSE06 these atoms have left their sites in the clean stack, by up to 2.8 Å: in charge +2 and +1, N92. The energies and levels of such a charge include that rearrangement. In HSE06's charge +2 and +1 the added atom has pushed one of the stack's own over 2 Å away. The place given is the added atom's, and the trap may lie several Å from it.", "HSE06": -1.49, "HISS": -2.49, "r²SCAN": -0.56}, {"member": "1.5 Å into the Al₀.₂₅Ga₀.₇₅N from interface 1, the Ga face, (0001), of Al₀.₂₅Ga₀.₇₅N under Al₂O₃ (started beside N122)", "note": "In HSE06 these atoms have left their sites in the clean stack, by up to 2.7 Å: in charge +2, +1, −1 and −2, N126. The energies and levels of such a charge include that rearrangement. In HSE06's charge +2, +1 and −2 the added atom has pushed one of the stack's own over 2 Å away. The place given is the added atom's, and the trap may lie several Å from it.", "HSE06": -1.5, "HISS": -2.52, "r²SCAN": -0.59}], "agreement": {"margin": 0.05, "all methods": {"on_each_member's_sign": {"agree": 3, "disagree": 0}, "on_each_pair's_order": {"agree": 2, "disagree": 0, "too_close_to_tell": 1}}, "HISS against HSE06": {"on_each_member's_sign": {"agree": 3, "disagree": 0}, "on_each_pair's_order": {"agree": 2, "disagree": 0, "too_close_to_tell": 1}, "mean_difference": -1.01, "mean_absolute_difference_as_percent_of_the_mean_size": 63.6, "mean_absolute_difference_in_changes_between_members_as_percent_of_their_mean_size": 7.4}, "r²SCAN against HSE06": {"on_each_member's_sign": {"agree": 3, "disagree": 0}, "on_each_pair's_order": {"agree": 2, "disagree": 0, "too_close_to_tell": 1}, "mean_difference": 0.927, "mean_absolute_difference_as_percent_of_the_mean_size": 58.5, "mean_absolute_difference_in_changes_between_members_as_percent_of_their_mean_size": 11.1}}}, {"quantity": "the formation energy of charge −1, in eV, with atoms exchanged with their elements and the Fermi level at the valence edge of Al₀.₂₅Ga₀.₇₅N", "methods_and_checks": ["Plane-wave PAW DFT, with waves that fade out about a cutoff of 510 eV and end at 561, the one k-point (¼, ¼, ¼) and 0.01 eV of Gaussian smearing. The meta-GGA r²SCAN and the screened hybrid HSE06 each relaxed all the atoms, at a fixed lattice. Each cell is a periodic stack of 200 to 350 atoms or so, and a charge's images are corrected for in a model of layered dielectrics. Each charge has the lowest form that a search found near that site with the charge kept at the defect. Where a level lies outside the stack's gap, one of its charges is only metastable, and may lie several eV over a form that gives its carrier to the bands. A layer's band edges are calculated apart, in the same functional on a k-mesh, and lined up by the potential at its inner atoms. They are the bulk material's, and lack a thin layer's confinement, though a monolayer's are those of the lone sheet. A crystal's have r²SCAN's shift from spin–orbit coupling, which nothing else has, and a glass's lie in the tails of its bands. Against 10 measured levels of dangling bonds at Si and SiC under SiO₂, HSE06 was 0.58 eV off on average (28% of the gap). That failed our check, as it did no better between like cases than predicting no change. On Si its +1/0 levels were on average 0.31 eV too low (28%), and its 0/−1 levels 0.13 eV too high (12%). On SiC those of a C adatom over a second-layer C, which may not be the measured centre, were 2.01 eV too high (62%). On the hollow site, which was tried afterwards, its +1/0 level was 0.43 eV too low (13%), and its 0/−1 level 0.92 eV too high (28%). Against 46 measured levels of main-group defects in bulk crystals, placed in the middle of such stacks' channels, HSE06 gave a value for 43, and was 0.13 eV off on average (7% of the gap). That missed our marks, but beat predicting no change between like cases. Against 24 measured levels of transition metals placed likewise, HSE06 was 0.18 eV off on average (13% of the gap). That passed our check. Against 9 measured levels in insulators, which are less surely assigned, HSE06 gave a value for 7, and was 0.54 eV off on average (8% of the insulator's calculated gap), mostly too low. That missed our marks, but beat predicting no change between like cases. Against 36 measured valence offsets at insulators, HSE06 was 0.73 eV off on average (36% of their size), mostly too low. That missed our marks, but beat predicting no change between like cases. HSE06's isotropic hyperfine couplings were a median of 22% from 9 measured ones. That missed our marks, but beat predicting no change between like cases. On Al₂O₃ on Al₀.₂₅Ga₀.₇₅N(0001): The disorder of so small a cell leaves a built-in field of about 0.6 V/nm in the film, in HSE06, which shifts its levels with depth. The Al₂O₃ has partly ordered, following the crystal, with its O in five planes, so it is no true glass, though its band edges are taken as the glass's."], "members": [{"member": "4.8 Å into the Al₀.₂₅Ga₀.₇₅N from interface 1, the Ga face, (0001), of Al₀.₂₅Ga₀.₇₅N under Al₂O₃ (started beside N92)", "note": "In HSE06 these atoms have left their sites in the clean stack, by up to 2.8 Å: in charge +2 and +1, N92. The energies and levels of such a charge include that rearrangement. In HSE06's charge +2 and +1 the added atom has pushed one of the stack's own over 2 Å away. The place given is the added atom's, and the trap may lie several Å from it.", "HSE06": 4.88, "HISS": 5.26, "r²SCAN": 3.96}, {"member": "2.1 Å into the Al₀.₂₅Ga₀.₇₅N from interface 1, the Ga face, (0001), of Al₀.₂₅Ga₀.₇₅N under Al₂O₃ (started beside N122)", "note": "In HSE06 these atoms have left their sites in the clean stack, by up to 2.7 Å: in charge +2, +1, −1 and −2, N126. The energies and levels of such a charge include that rearrangement. In HSE06's charge +2, +1 and −2 the added atom has pushed one of the stack's own over 2 Å away. The place given is the added atom's, and the trap may lie several Å from it.", "HSE06": 3.98, "HISS": 4.36, "r²SCAN": 3.01}, {"member": "0.7 Å into the amorphous Al₂O₃ from interface 1, the Ga face, (0001), of Al₀.₂₅Ga₀.₇₅N under Al₂O₃ (started beside O161)", "HSE06": 2.79, "HISS": 3.22, "r²SCAN": 1.83}, {"member": "0.9 Å into the amorphous Al₂O₃ from interface 1, the Ga face, (0001), of Al₀.₂₅Ga₀.₇₅N under Al₂O₃ (started beside O164)", "note": "In HSE06's charge +1 and 0 the added atom has displaced one of the stack's own, which leaves O156 as the interstitial. ", "HSE06": 2.79, "HISS": 3.22, "r²SCAN": 1.82}, {"member": "3.7 Å into the amorphous Al₂O₃ from interface 1, the Ga face, (0001), of Al₀.₂₅Ga₀.₇₅N under Al₂O₃ (started beside O234)", "note": "In charge −2 the atoms ended in different forms in HSE06 and r²SCAN, so part of their difference is one of structure.", "HSE06": 2.24, "HISS": 2.67, "r²SCAN": 1.32}, {"member": "3.7 Å into the amorphous Al₂O₃ from interface 1, the Ga face, (0001), of Al₀.₂₅Ga₀.₇₅N under Al₂O₃ (started beside O207)", "HSE06": 2.24, "HISS": 2.67, "r²SCAN": 1.32}], "agreement": {"margin": 0.05, "all methods": {"on_each_member's_sign": {"agree": 6, "disagree": 0}, "on_each_pair's_order": {"agree": 13, "disagree": 0, "too_close_to_tell": 2}}, "HISS against HSE06": {"on_each_member's_sign": {"agree": 6, "disagree": 0}, "on_each_pair's_order": {"agree": 13, "disagree": 0, "too_close_to_tell": 2}, "mean_difference": 0.413, "mean_absolute_difference_as_percent_of_the_mean_size": 13.1, "mean_absolute_difference_in_changes_between_members_as_percent_of_their_mean_size": 2.2}, "r²SCAN against HSE06": {"on_each_member's_sign": {"agree": 6, "disagree": 0}, "on_each_pair's_order": {"agree": 13, "disagree": 0, "too_close_to_tell": 2}, "mean_difference": -0.943, "mean_absolute_difference_as_percent_of_the_mean_size": 29.9, "mean_absolute_difference_in_changes_between_members_as_percent_of_their_mean_size": 2.4}}}, {"quantity": "the level 0/−1, in eV over the valence edge of Al₀.₂₅Ga₀.₇₅N", "methods_and_checks": ["Plane-wave PAW DFT, with waves that fade out about a cutoff of 510 eV and end at 561, the one k-point (¼, ¼, ¼) and 0.01 eV of Gaussian smearing. The meta-GGA r²SCAN and the screened hybrid HSE06 each relaxed all the atoms, at a fixed lattice. Each cell is a periodic stack of 200 to 350 atoms or so, and a charge's images are corrected for in a model of layered dielectrics. Each charge has the lowest form that a search found near that site with the charge kept at the defect. Where a level lies outside the stack's gap, one of its charges is only metastable, and may lie several eV over a form that gives its carrier to the bands. A layer's band edges are calculated apart, in the same functional on a k-mesh, and lined up by the potential at its inner atoms. They are the bulk material's, and lack a thin layer's confinement, though a monolayer's are those of the lone sheet. A crystal's have r²SCAN's shift from spin–orbit coupling, which nothing else has, and a glass's lie in the tails of its bands. Against 10 measured levels of dangling bonds at Si and SiC under SiO₂, HSE06 was 0.58 eV off on average (28% of the gap). That failed our check, as it did no better between like cases than predicting no change. On Si its +1/0 levels were on average 0.31 eV too low (28%), and its 0/−1 levels 0.13 eV too high (12%). On SiC those of a C adatom over a second-layer C, which may not be the measured centre, were 2.01 eV too high (62%). On the hollow site, which was tried afterwards, its +1/0 level was 0.43 eV too low (13%), and its 0/−1 level 0.92 eV too high (28%). Against 46 measured levels of main-group defects in bulk crystals, placed in the middle of such stacks' channels, HSE06 gave a value for 43, and was 0.13 eV off on average (7% of the gap). That missed our marks, but beat predicting no change between like cases. Against 24 measured levels of transition metals placed likewise, HSE06 was 0.18 eV off on average (13% of the gap). That passed our check. Against 9 measured levels in insulators, which are less surely assigned, HSE06 gave a value for 7, and was 0.54 eV off on average (8% of the insulator's calculated gap), mostly too low. That missed our marks, but beat predicting no change between like cases. Against 36 measured valence offsets at insulators, HSE06 was 0.73 eV off on average (36% of their size), mostly too low. That missed our marks, but beat predicting no change between like cases. HSE06's isotropic hyperfine couplings were a median of 22% from 9 measured ones. That missed our marks, but beat predicting no change between like cases. On Al₂O₃ on Al₀.₂₅Ga₀.₇₅N(0001): The disorder of so small a cell leaves a built-in field of about 0.6 V/nm in the film, in HSE06, which shifts its levels with depth. The Al₂O₃ has partly ordered, following the crystal, with its O in five planes, so it is no true glass, though its band edges are taken as the glass's."], "members": [{"member": "in charge 0, 3.4 Å into the Al₀.₂₅Ga₀.₇₅N from interface 1, the Ga face, (0001), of Al₀.₂₅Ga₀.₇₅N under Al₂O₃; in charge −1, 4.8 Å into the Al₀.₂₅Ga₀.₇₅N from interface 1, the Ga face, (0001), of Al₀.₂₅Ga₀.₇₅N under Al₂O₃ (started beside N92)", "note": "In HSE06 these two charges are never the lowest together. In HSE06 these atoms have left their sites in the clean stack, by up to 2.8 Å: in charge +2 and +1, N92. The energies and levels of such a charge include that rearrangement. In HSE06's charge +2 and +1 the added atom has pushed one of the stack's own over 2 Å away. The place given is the added atom's, and the trap may lie several Å from it.", "HSE06": 3.94, "HISS": 4.54, "TASK": 3.25, "r²SCAN": 3.11}, {"member": "in charge 0, 0.5 Å into the Al₀.₂₅Ga₀.₇₅N from interface 1, the Ga face, (0001), of Al₀.₂₅Ga₀.₇₅N under Al₂O₃; in charge −1, 2.1 Å into the Al₀.₂₅Ga₀.₇₅N from interface 1, the Ga face, (0001), of Al₀.₂₅Ga₀.₇₅N under Al₂O₃ (started beside N122)", "note": "In HSE06 these two charges are never the lowest together. In HSE06 these atoms have left their sites in the clean stack, by up to 2.7 Å: in charge +2, +1, −1 and −2, N126. The energies and levels of such a charge include that rearrangement. In HSE06's charge +2, +1 and −2 the added atom has pushed one of the stack's own over 2 Å away. The place given is the added atom's, and the trap may lie several Å from it.", "HSE06": 3.29, "HISS": 3.9, "TASK": 2.44, "r²SCAN": 2.45}, {"member": "in charge 0, 0.6 Å into the Al₀.₂₅Ga₀.₇₅N from interface 1, the Ga face, (0001), of Al₀.₂₅Ga₀.₇₅N under Al₂O₃; in charge −1, 0.7 Å into the amorphous Al₂O₃ from interface 1, the Ga face, (0001), of Al₀.₂₅Ga₀.₇₅N under Al₂O₃ (started beside O161)", "note": "In HSE06 these two charges are never the lowest together.", "HSE06": 2.04, "HISS": 2.71, "TASK": 1.1, "r²SCAN": 1.18}, {"member": "in charge 0, 0.6 Å into the Al₀.₂₅Ga₀.₇₅N from interface 1, the Ga face, (0001), of Al₀.₂₅Ga₀.₇₅N under Al₂O₃; in charge −1, 0.9 Å into the amorphous Al₂O₃ from interface 1, the Ga face, (0001), of Al₀.₂₅Ga₀.₇₅N under Al₂O₃ (started beside O164)", "note": "In HSE06 these two charges are never the lowest together. In HSE06's charge +1 and 0 the added atom has displaced one of the stack's own, which leaves O156 as the interstitial. ", "HSE06": 2.04, "HISS": 2.71, "TASK": 1.1, "r²SCAN": 1.18}, {"member": "in charge 0, 3.8 Å into the amorphous Al₂O₃ from interface 1, the Ga face, (0001), of Al₀.₂₅Ga₀.₇₅N under Al₂O₃; in charge −1, 3.7 Å into the amorphous Al₂O₃ from interface 1, the Ga face, (0001), of Al₀.₂₅Ga₀.₇₅N under Al₂O₃ (started beside O234)", "note": "In HSE06 these two charges are never the lowest together. In charge −2 the atoms ended in different forms in HSE06 and r²SCAN, so part of their difference is one of structure.", "HSE06": 1.74, "HISS": 2.23, "TASK": 0.85, "r²SCAN": 0.9}, {"member": "in charge 0, 3.8 Å into the amorphous Al₂O₃ from interface 1, the Ga face, (0001), of Al₀.₂₅Ga₀.₇₅N under Al₂O₃; in charge −1, 3.7 Å into the amorphous Al₂O₃ from interface 1, the Ga face, (0001), of Al₀.₂₅Ga₀.₇₅N under Al₂O₃ (started beside O207)", "note": "In HSE06 these two charges are never the lowest together.", "HSE06": 1.74, "HISS": 2.23, "TASK": 0.85, "r²SCAN": 0.9}], "agreement": {"margin": 0.05, "HISS against HSE06": {"on_each_member's_sign": {"agree": 6, "disagree": 0}, "on_each_pair's_order": {"agree": 13, "disagree": 0, "too_close_to_tell": 2}, "mean_difference": 0.588, "mean_absolute_difference_as_percent_of_the_mean_size": 23.9, "mean_absolute_difference_in_changes_between_members_as_percent_of_their_mean_size": 9.3}, "TASK against HSE06": {"on_each_member's_sign": {"agree": 6, "disagree": 0}, "on_each_pair's_order": {"agree": 13, "disagree": 0, "too_close_to_tell": 2}, "mean_difference": -0.867, "mean_absolute_difference_as_percent_of_the_mean_size": 35.2, "mean_absolute_difference_in_changes_between_members_as_percent_of_their_mean_size": 9.7}, "r²SCAN against HSE06": {"on_each_member's_sign": {"agree": 6, "disagree": 0}, "on_each_pair's_order": {"agree": 13, "disagree": 0, "too_close_to_tell": 2}, "mean_difference": -0.845, "mean_absolute_difference_as_percent_of_the_mean_size": 34.3, "mean_absolute_difference_in_changes_between_members_as_percent_of_their_mean_size": 1.3}}}, {"quantity": "the level −1/−2, in eV over the valence edge of Al₀.₂₅Ga₀.₇₅N", "methods_and_checks": ["Plane-wave PAW DFT, with waves that fade out about a cutoff of 510 eV and end at 561, the one k-point (¼, ¼, ¼) and 0.01 eV of Gaussian smearing. The meta-GGA r²SCAN and the screened hybrid HSE06 each relaxed all the atoms, at a fixed lattice. Each cell is a periodic stack of 200 to 350 atoms or so, and a charge's images are corrected for in a model of layered dielectrics. Each charge has the lowest form that a search found near that site with the charge kept at the defect. Where a level lies outside the stack's gap, one of its charges is only metastable, and may lie several eV over a form that gives its carrier to the bands. A layer's band edges are calculated apart, in the same functional on a k-mesh, and lined up by the potential at its inner atoms. They are the bulk material's, and lack a thin layer's confinement, though a monolayer's are those of the lone sheet. A crystal's have r²SCAN's shift from spin–orbit coupling, which nothing else has, and a glass's lie in the tails of its bands. Against 10 measured levels of dangling bonds at Si and SiC under SiO₂, HSE06 was 0.58 eV off on average (28% of the gap). That failed our check, as it did no better between like cases than predicting no change. On Si its +1/0 levels were on average 0.31 eV too low (28%), and its 0/−1 levels 0.13 eV too high (12%). On SiC those of a C adatom over a second-layer C, which may not be the measured centre, were 2.01 eV too high (62%). On the hollow site, which was tried afterwards, its +1/0 level was 0.43 eV too low (13%), and its 0/−1 level 0.92 eV too high (28%). Against 46 measured levels of main-group defects in bulk crystals, placed in the middle of such stacks' channels, HSE06 gave a value for 43, and was 0.13 eV off on average (7% of the gap). That missed our marks, but beat predicting no change between like cases. Against 24 measured levels of transition metals placed likewise, HSE06 was 0.18 eV off on average (13% of the gap). That passed our check. Against 9 measured levels in insulators, which are less surely assigned, HSE06 gave a value for 7, and was 0.54 eV off on average (8% of the insulator's calculated gap), mostly too low. That missed our marks, but beat predicting no change between like cases. Against 36 measured valence offsets at insulators, HSE06 was 0.73 eV off on average (36% of their size), mostly too low. That missed our marks, but beat predicting no change between like cases. HSE06's isotropic hyperfine couplings were a median of 22% from 9 measured ones. That missed our marks, but beat predicting no change between like cases. On Al₂O₃ on Al₀.₂₅Ga₀.₇₅N(0001): The disorder of so small a cell leaves a built-in field of about 0.6 V/nm in the film, in HSE06, which shifts its levels with depth. The Al₂O₃ has partly ordered, following the crystal, with its O in five planes, so it is no true glass, though its band edges are taken as the glass's."], "members": [{"member": "in charge −1, 4.8 Å into the Al₀.₂₅Ga₀.₇₅N from interface 1, the Ga face, (0001), of Al₀.₂₅Ga₀.₇₅N under Al₂O₃; in charge −2, 2.6 Å into the Al₀.₂₅Ga₀.₇₅N from interface 1, the Ga face, (0001), of Al₀.₂₅Ga₀.₇₅N under Al₂O₃ (started beside N92)", "note": "In HSE06 these two charges are never the lowest together. In HSE06 these atoms have left their sites in the clean stack, by up to 2.8 Å: in charge +2 and +1, N92. The energies and levels of such a charge include that rearrangement. In HSE06's charge +2 and +1 the added atom has pushed one of the stack's own over 2 Å away. The place given is the added atom's, and the trap may lie several Å from it.", "HSE06": 2.32, "HISS": 2.78, "TASK": 1.9, "r²SCAN": 1.81}, {"member": "in charge −1, 2.1 Å into the Al₀.₂₅Ga₀.₇₅N from interface 1, the Ga face, (0001), of Al₀.₂₅Ga₀.₇₅N under Al₂O₃; in charge −2, 1.7 Å into the Al₀.₂₅Ga₀.₇₅N from interface 1, the Ga face, (0001), of Al₀.₂₅Ga₀.₇₅N under Al₂O₃ (started beside N122)", "note": "In HSE06 these two charges are never the lowest together. In HSE06 these atoms have left their sites in the clean stack, by up to 2.7 Å: in charge +2, +1, −1 and −2, N126. The energies and levels of such a charge include that rearrangement. In HSE06's charge +2, +1 and −2 the added atom has pushed one of the stack's own over 2 Å away. The place given is the added atom's, and the trap may lie several Å from it.", "HSE06": 3.0, "HISS": 3.67, "TASK": 2.39, "r²SCAN": 2.43}, {"member": "in charge −1, 0.7 Å into the amorphous Al₂O₃ from interface 1, the Ga face, (0001), of Al₀.₂₅Ga₀.₇₅N under Al₂O₃; in charge −2, 0.6 Å into the amorphous Al₂O₃ from interface 1, the Ga face, (0001), of Al₀.₂₅Ga₀.₇₅N under Al₂O₃ (started beside O161)", "note": "In HSE06 these two charges are never the lowest together.", "HSE06": 1.48, "HISS": 1.82, "TASK": 1.07, "r²SCAN": 1.04}, {"member": "in charge −1, 0.9 Å into the amorphous Al₂O₃ from interface 1, the Ga face, (0001), of Al₀.₂₅Ga₀.₇₅N under Al₂O₃; in charge −2, 0.8 Å into the amorphous Al₂O₃ from interface 1, the Ga face, (0001), of Al₀.₂₅Ga₀.₇₅N under Al₂O₃ (started beside O164)", "note": "In HSE06 these two charges are never the lowest together. In HSE06's charge +1 and 0 the added atom has displaced one of the stack's own, which leaves O156 as the interstitial. ", "HSE06": 1.47, "HISS": 1.82, "TASK": 1.07, "r²SCAN": 1.03}, {"member": "in charge −1, 3.7 Å into the amorphous Al₂O₃ from interface 1, the Ga face, (0001), of Al₀.₂₅Ga₀.₇₅N under Al₂O₃; in charge −2, 3.6 Å into the amorphous Al₂O₃ from interface 1, the Ga face, (0001), of Al₀.₂₅Ga₀.₇₅N under Al₂O₃ (started beside O234)", "note": "In HSE06 these two charges are never the lowest together. In charge −2 the atoms ended in different forms in HSE06 and r²SCAN, so part of their difference is one of structure.", "HSE06": 1.4, "HISS": 1.64, "TASK": 0.74, "r²SCAN": 0.91}, {"member": "in charge −1, 3.7 Å into the amorphous Al₂O₃ from interface 1, the Ga face, (0001), of Al₀.₂₅Ga₀.₇₅N under Al₂O₃; in charge −2, 3.7 Å into the amorphous Al₂O₃ from interface 1, the Ga face, (0001), of Al₀.₂₅Ga₀.₇₅N under Al₂O₃ (started beside O207)", "note": "In HSE06 these two charges are never the lowest together.", "HSE06": 1.4, "HISS": 1.62, "TASK": 0.85, "r²SCAN": 0.97}], "agreement": {"margin": 0.05, "HISS against HSE06": {"on_each_member's_sign": {"agree": 6, "disagree": 0}, "on_each_pair's_order": {"agree": 13, "disagree": 0, "too_close_to_tell": 2}, "mean_difference": 0.38, "mean_absolute_difference_as_percent_of_the_mean_size": 20.6, "mean_absolute_difference_in_changes_between_members_as_percent_of_their_mean_size": 27.1}, "TASK against HSE06": {"on_each_member's_sign": {"agree": 6, "disagree": 0}, "on_each_pair's_order": {"agree": 13, "disagree": 0, "too_close_to_tell": 2}, "mean_difference": -0.508, "mean_absolute_difference_as_percent_of_the_mean_size": 27.6, "mean_absolute_difference_in_changes_between_members_as_percent_of_their_mean_size": 18.8}, "r²SCAN against HSE06": {"on_each_member's_sign": {"agree": 6, "disagree": 0}, "on_each_pair's_order": {"agree": 13, "disagree": 0, "too_close_to_tell": 2}, "mean_absolute_difference_as_percent_of_the_mean_size": 26.0, "mean_absolute_difference_in_changes_between_members_as_percent_of_their_mean_size": 8.9}}}, {"quantity": "the level 0/−2, in eV over the valence edge of Al₀.₂₅Ga₀.₇₅N", "methods_and_checks": ["Plane-wave PAW DFT, with waves that fade out about a cutoff of 510 eV and end at 561, the one k-point (¼, ¼, ¼) and 0.01 eV of Gaussian smearing. The meta-GGA r²SCAN and the screened hybrid HSE06 each relaxed all the atoms, at a fixed lattice. Each cell is a periodic stack of 200 to 350 atoms or so, and a charge's images are corrected for in a model of layered dielectrics. Each charge has the lowest form that a search found near that site with the charge kept at the defect. Where a level lies outside the stack's gap, one of its charges is only metastable, and may lie several eV over a form that gives its carrier to the bands. A layer's band edges are calculated apart, in the same functional on a k-mesh, and lined up by the potential at its inner atoms. They are the bulk material's, and lack a thin layer's confinement, though a monolayer's are those of the lone sheet. A crystal's have r²SCAN's shift from spin–orbit coupling, which nothing else has, and a glass's lie in the tails of its bands. Against 10 measured levels of dangling bonds at Si and SiC under SiO₂, HSE06 was 0.58 eV off on average (28% of the gap). That failed our check, as it did no better between like cases than predicting no change. On Si its +1/0 levels were on average 0.31 eV too low (28%), and its 0/−1 levels 0.13 eV too high (12%). On SiC those of a C adatom over a second-layer C, which may not be the measured centre, were 2.01 eV too high (62%). On the hollow site, which was tried afterwards, its +1/0 level was 0.43 eV too low (13%), and its 0/−1 level 0.92 eV too high (28%). Against 46 measured levels of main-group defects in bulk crystals, placed in the middle of such stacks' channels, HSE06 gave a value for 43, and was 0.13 eV off on average (7% of the gap). That missed our marks, but beat predicting no change between like cases. Against 24 measured levels of transition metals placed likewise, HSE06 was 0.18 eV off on average (13% of the gap). That passed our check. Against 9 measured levels in insulators, which are less surely assigned, HSE06 gave a value for 7, and was 0.54 eV off on average (8% of the insulator's calculated gap), mostly too low. That missed our marks, but beat predicting no change between like cases. Against 36 measured valence offsets at insulators, HSE06 was 0.73 eV off on average (36% of their size), mostly too low. That missed our marks, but beat predicting no change between like cases. HSE06's isotropic hyperfine couplings were a median of 22% from 9 measured ones. That missed our marks, but beat predicting no change between like cases. On Al₂O₃ on Al₀.₂₅Ga₀.₇₅N(0001): The disorder of so small a cell leaves a built-in field of about 0.6 V/nm in the film, in HSE06, which shifts its levels with depth. The Al₂O₃ has partly ordered, following the crystal, with its O in five planes, so it is no true glass, though its band edges are taken as the glass's."], "members": [{"member": "in charge 0, 3.4 Å into the Al₀.₂₅Ga₀.₇₅N from interface 1, the Ga face, (0001), of Al₀.₂₅Ga₀.₇₅N under Al₂O₃; in charge −2, 2.6 Å into the Al₀.₂₅Ga₀.₇₅N from interface 1, the Ga face, (0001), of Al₀.₂₅Ga₀.₇₅N under Al₂O₃ (started beside N92)", "note": "In HSE06 these atoms have left their sites in the clean stack, by up to 2.8 Å: in charge +2 and +1, N92. The energies and levels of such a charge include that rearrangement. In HSE06's charge +2 and +1 the added atom has pushed one of the stack's own over 2 Å away. The place given is the added atom's, and the trap may lie several Å from it.", "HSE06": 3.13, "HISS": 3.66, "TASK": 2.58, "r²SCAN": 2.46}, {"member": "in charge 0, 0.5 Å into the Al₀.₂₅Ga₀.₇₅N from interface 1, the Ga face, (0001), of Al₀.₂₅Ga₀.₇₅N under Al₂O₃; in charge −2, 1.7 Å into the Al₀.₂₅Ga₀.₇₅N from interface 1, the Ga face, (0001), of Al₀.₂₅Ga₀.₇₅N under Al₂O₃ (started beside N122)", "note": "In HSE06 these atoms have left their sites in the clean stack, by up to 2.7 Å: in charge +2, +1, −1 and −2, N126. The energies and levels of such a charge include that rearrangement. In HSE06's charge +2, +1 and −2 the added atom has pushed one of the stack's own over 2 Å away. The place given is the added atom's, and the trap may lie several Å from it.", "HSE06": 3.14, "HISS": 3.78, "TASK": 2.42, "r²SCAN": 2.44}, {"member": "in charge 0, 0.6 Å into the Al₀.₂₅Ga₀.₇₅N from interface 1, the Ga face, (0001), of Al₀.₂₅Ga₀.₇₅N under Al₂O₃; in charge −2, 0.6 Å into the amorphous Al₂O₃ from interface 1, the Ga face, (0001), of Al₀.₂₅Ga₀.₇₅N under Al₂O₃ (started beside O161)", "HSE06": 1.76, "HISS": 2.27, "TASK": 1.09, "r²SCAN": 1.11}, {"member": "in charge 0, 0.6 Å into the Al₀.₂₅Ga₀.₇₅N from interface 1, the Ga face, (0001), of Al₀.₂₅Ga₀.₇₅N under Al₂O₃; in charge −2, 0.8 Å into the amorphous Al₂O₃ from interface 1, the Ga face, (0001), of Al₀.₂₅Ga₀.₇₅N under Al₂O₃ (started beside O164)", "note": "In HSE06's charge +1 and 0 the added atom has displaced one of the stack's own, which leaves O156 as the interstitial. ", "HSE06": 1.76, "HISS": 2.27, "TASK": 1.08, "r²SCAN": 1.1}, {"member": "in charge 0, 3.8 Å into the amorphous Al₂O₃ from interface 1, the Ga face, (0001), of Al₀.₂₅Ga₀.₇₅N under Al₂O₃; in charge −2, 3.6 Å into the amorphous Al₂O₃ from interface 1, the Ga face, (0001), of Al₀.₂₅Ga₀.₇₅N under Al₂O₃ (started beside O234)", "note": "In charge −2 the atoms ended in different forms in HSE06 and r²SCAN, so part of their difference is one of structure.", "HSE06": 1.57, "HISS": 1.94, "TASK": 0.79, "r²SCAN": 0.91}, {"member": "in charge 0, 3.8 Å into the amorphous Al₂O₃ from interface 1, the Ga face, (0001), of Al₀.₂₅Ga₀.₇₅N under Al₂O₃; in charge −2, 3.7 Å into the amorphous Al₂O₃ from interface 1, the Ga face, (0001), of Al₀.₂₅Ga₀.₇₅N under Al₂O₃ (started beside O207)", "HSE06": 1.57, "HISS": 1.93, "TASK": 0.85, "r²SCAN": 0.94}], "agreement": {"margin": 0.05, "HISS against HSE06": {"on_each_member's_sign": {"agree": 6, "disagree": 0}, "on_each_pair's_order": {"agree": 12, "disagree": 0, "too_close_to_tell": 3}, "mean_difference": 0.487, "mean_absolute_difference_as_percent_of_the_mean_size": 22.6, "mean_absolute_difference_in_changes_between_members_as_percent_of_their_mean_size": 15.0}, "TASK against HSE06": {"on_each_member's_sign": {"agree": 6, "disagree": 0}, "on_each_pair's_order": {"agree": 12, "disagree": 0, "too_close_to_tell": 3}, "mean_difference": -0.687, "mean_absolute_difference_as_percent_of_the_mean_size": 31.9, "mean_absolute_difference_in_changes_between_members_as_percent_of_their_mean_size": 10.7}, "r²SCAN against HSE06": {"on_each_member's_sign": {"agree": 6, "disagree": 0}, "on_each_pair's_order": {"agree": 12, "disagree": 0, "too_close_to_tell": 3}, "mean_difference": -0.662, "mean_absolute_difference_as_percent_of_the_mean_size": 30.7, "mean_absolute_difference_in_changes_between_members_as_percent_of_their_mean_size": 3.3}}}, {"quantity": "the formation energy of charge −2, in eV, with atoms exchanged with their elements and the Fermi level at the valence edge of Al₀.₂₅Ga₀.₇₅N", "methods_and_checks": ["Plane-wave PAW DFT, with waves that fade out about a cutoff of 510 eV and end at 561, the one k-point (¼, ¼, ¼) and 0.01 eV of Gaussian smearing. The meta-GGA r²SCAN and the screened hybrid HSE06 each relaxed all the atoms, at a fixed lattice. Each cell is a periodic stack of 200 to 350 atoms or so, and a charge's images are corrected for in a model of layered dielectrics. Each charge has the lowest form that a search found near that site with the charge kept at the defect. Where a level lies outside the stack's gap, one of its charges is only metastable, and may lie several eV over a form that gives its carrier to the bands. A layer's band edges are calculated apart, in the same functional on a k-mesh, and lined up by the potential at its inner atoms. They are the bulk material's, and lack a thin layer's confinement, though a monolayer's are those of the lone sheet. A crystal's have r²SCAN's shift from spin–orbit coupling, which nothing else has, and a glass's lie in the tails of its bands. Against 10 measured levels of dangling bonds at Si and SiC under SiO₂, HSE06 was 0.58 eV off on average (28% of the gap). That failed our check, as it did no better between like cases than predicting no change. On Si its +1/0 levels were on average 0.31 eV too low (28%), and its 0/−1 levels 0.13 eV too high (12%). On SiC those of a C adatom over a second-layer C, which may not be the measured centre, were 2.01 eV too high (62%). On the hollow site, which was tried afterwards, its +1/0 level was 0.43 eV too low (13%), and its 0/−1 level 0.92 eV too high (28%). Against 46 measured levels of main-group defects in bulk crystals, placed in the middle of such stacks' channels, HSE06 gave a value for 43, and was 0.13 eV off on average (7% of the gap). That missed our marks, but beat predicting no change between like cases. Against 24 measured levels of transition metals placed likewise, HSE06 was 0.18 eV off on average (13% of the gap). That passed our check. Against 9 measured levels in insulators, which are less surely assigned, HSE06 gave a value for 7, and was 0.54 eV off on average (8% of the insulator's calculated gap), mostly too low. That missed our marks, but beat predicting no change between like cases. Against 36 measured valence offsets at insulators, HSE06 was 0.73 eV off on average (36% of their size), mostly too low. That missed our marks, but beat predicting no change between like cases. HSE06's isotropic hyperfine couplings were a median of 22% from 9 measured ones. That missed our marks, but beat predicting no change between like cases. On Al₂O₃ on Al₀.₂₅Ga₀.₇₅N(0001): The disorder of so small a cell leaves a built-in field of about 0.6 V/nm in the film, in HSE06, which shifts its levels with depth. The Al₂O₃ has partly ordered, following the crystal, with its O in five planes, so it is no true glass, though its band edges are taken as the glass's."], "members": [{"member": "2.6 Å into the Al₀.₂₅Ga₀.₇₅N from interface 1, the Ga face, (0001), of Al₀.₂₅Ga₀.₇₅N under Al₂O₃ (started beside N92)", "note": "In HSE06 these atoms have left their sites in the clean stack, by up to 2.8 Å: in charge +2 and +1, N92. The energies and levels of such a charge include that rearrangement. In HSE06's charge +2 and +1 the added atom has pushed one of the stack's own over 2 Å away. The place given is the added atom's, and the trap may lie several Å from it.", "HSE06": 7.19, "HISS": 8.04, "r²SCAN": 5.78}, {"member": "1.7 Å into the Al₀.₂₅Ga₀.₇₅N from interface 1, the Ga face, (0001), of Al₀.₂₅Ga₀.₇₅N under Al₂O₃ (started beside N122)", "note": "In HSE06 these atoms have left their sites in the clean stack, by up to 2.7 Å: in charge +2, +1, −1 and −2, N126. The energies and levels of such a charge include that rearrangement. In HSE06's charge +2, +1 and −2 the added atom has pushed one of the stack's own over 2 Å away. The place given is the added atom's, and the trap may lie several Å from it.", "HSE06": 6.98, "HISS": 8.03, "r²SCAN": 5.44}, {"member": "0.6 Å into the amorphous Al₂O₃ from interface 1, the Ga face, (0001), of Al₀.₂₅Ga₀.₇₅N under Al₂O₃ (started beside O161)", "HSE06": 4.26, "HISS": 5.04, "r²SCAN": 2.86}, {"member": "0.8 Å into the amorphous Al₂O₃ from interface 1, the Ga face, (0001), of Al₀.₂₅Ga₀.₇₅N under Al₂O₃ (started beside O164)", "note": "In HSE06's charge +1 and 0 the added atom has displaced one of the stack's own, which leaves O156 as the interstitial. ", "HSE06": 4.25, "HISS": 5.04, "r²SCAN": 2.85}, {"member": "3.6 Å into the amorphous Al₂O₃ from interface 1, the Ga face, (0001), of Al₀.₂₅Ga₀.₇₅N under Al₂O₃ (started beside O234)", "note": "In charge −2 the atoms ended in different forms in HSE06 and r²SCAN, so part of their difference is one of structure.", "HSE06": 3.64, "HISS": 4.31, "r²SCAN": 2.23}, {"member": "3.7 Å into the amorphous Al₂O₃ from interface 1, the Ga face, (0001), of Al₀.₂₅Ga₀.₇₅N under Al₂O₃ (started beside O207)", "HSE06": 3.64, "HISS": 4.29, "r²SCAN": 2.28}], "agreement": {"margin": 0.05, "all methods": {"on_each_member's_sign": {"agree": 6, "disagree": 0}, "on_each_pair's_order": {"agree": 12, "disagree": 0, "too_close_to_tell": 3}}, "HISS against HSE06": {"on_each_member's_sign": {"agree": 6, "disagree": 0}, "on_each_pair's_order": {"agree": 12, "disagree": 0, "too_close_to_tell": 3}, "mean_difference": 0.798, "mean_absolute_difference_as_percent_of_the_mean_size": 16.0, "mean_absolute_difference_in_changes_between_members_as_percent_of_their_mean_size": 9.2}, "r²SCAN against HSE06": {"on_each_member's_sign": {"agree": 6, "disagree": 0}, "on_each_pair's_order": {"agree": 13, "disagree": 0, "too_close_to_tell": 2}, "mean_difference": -1.42, "mean_absolute_difference_as_percent_of_the_mean_size": 28.4, "mean_absolute_difference_in_changes_between_members_as_percent_of_their_mean_size": 3.4}}}]}